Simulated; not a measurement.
{"step": "CH3OH* → CH3O* + H*", "covered_by": "(Cp)*, 2 in the cell, or 1.3 a nm²", "abbreviations": {"Cp": "cyclopentadienyl, C5H5"}, "face": "Ru(0001)", "about": "Part of a network of reactions for the thermal atomic layer deposition of Ru on itself. The slab was cut from the crystal at rev-vdW-DF2's lattice (a = 2.711, c = 4.276 Å), and is 6.4 Å thick, with its lowest 50% of atoms held. In rev-vdW-DF2's tests of this slab with Cl, CO and an adatom, a finer k-mesh than the energies' moved an energy of adsorption by up to 0.01 eV (0.5%), a wider cell (where the site was the same) by 0.01 eV (0.6%), and more held layers by 0.07 eV (3.3%), where the percentages are of those energies' mean size.", "method": "Plane-wave PAW DFT in our DFT code. rev-vdW-DF2 made the structures and vibrations, from starts that learned potentials proposed, and r²SCAN+rVV10, optB88-vdW and RPBE are single points on those structures. optB88-vdW is close kin to rev-vdW-DF2, so their agreement shows little. RPBE has no dispersion, so it binds large fragments too weakly, to the slab and to each other. A star marks what is adsorbed. Energies are electronic, with no zero-point energy unless they say so. PET-MAD ran with D3 dispersion. The slab is Ru100, with its lowest 50 atoms held, in a cell of 1.59 nm² by 25 Å, with a dipole correction. Its k-mesh is 2×2 shifted for structures and 3×3 shifted for energies, which are extrapolated from a Gaussian smearing of 0.2 eV. Each energy had a search for lower electronic states. rev-vdW-DF2's also tested for a magnet, and the other methods have spin only where it found one. In a bond or a structure the slab's atoms are marked (s) and the layer's (l), and z is from the slab's highest atom under the layer alone. Atoms count as bonded within 1.22 times the sum of their covalent radii plus 0.1 Å, and hollows of different stacking aren't told apart. Wavenumbers are with the slab held still, so by the reduced mass the stretch of a bond to one of its atoms is too low, by up to about half where that atom is much the lighter. The layer is held still too, so the stretch of a heavy atom's bond to one of its light atoms can be several times too low. The layer's copies are spectators, and whatever the equation names is added to them. Every structure has that same count, which stay whole on the slab but are arranged anew, and its energy is taken against the layer alone, as its own search arranged it, which needn't be the lowest way. What is added can squeeze the spectators into the rest of a small cell, which can cost more than on a wide face at this coverage. Only a metal atom that is added, bare or in a complex, may bond to spectators, and not if one of its ligands is their like. Any other bond to one counts as another species, and so as another step. Whether such a layer would form, or last at a process's temperature, isn't tested here. Each reactant and product is at its lowest found, in a cell of its own with the whole layer.", "the_layer_alone_in_rev-vdW-DF2": {"copies_by_their_bonds": {"C to 1 Ru (×5)": 2}}, "search": "The learned potential PET-MAD began 18 scans and 40 guesses with the bonds half made, tried tops in 64 further arrangements of the spectators, and refined the lowest. DFT tried 3 of its lowest paths, and a lower one may exist. Moves between sites, of the spectators too, are taken to be faster than the step.", "known_errors": ["Against 15 barriers of small molecules on Ru, Rh, Ir and NiAl, derived from measurements (three are those of functionals that match molecular beams, one of them RPBE), the mean absolute error was 0.41 eV (46% of the mean size) in rev-vdW-DF2, 0.50 (55%) in r²SCAN+rVV10, 0.35 (39%) in optB88-vdW and 0.16 (18%) in RPBE. On average rev-vdW-DF2 put the 7 from the gas 0.56 eV (77%) too low, the 5 splittings on the surface 0.29 eV (31%) too low and the 3 recombinations 0.28 eV (22%) too high. In rev-vdW-DF2, 29 differences between them of over 0.2 eV (0.87 on average) were 58% off, and 86% had the right sign. So rev-vdW-DF2 missed our pass mark (0.2 eV and 25%, with differences under 50% off and 85% right in sign). RPBE met it. Trends between faces are barely tested. No measured case had a halogen, a precursor or a large ligand, or was on Mo or a silicide.", "That check is of clean faces. Among spectators only two values were checked, water's binding among O on Ru and CO's barrier to burning among O on Rh (with 0.44 of a layer, against the measured 0.5), and the mean absolute error was 0.18 eV (20% of the mean size) in rev-vdW-DF2, 0.33 (37%) in r²SCAN+rVV10, 0.18 (21%) in optB88-vdW and 0.27 (30%) in RPBE. These are too few for a pass.", "A lower arrangement may exist. A fragment that is no step's reactant has seldom had such a start.", "Of 161 random states and tops on covered faces, a search twice as long from another seed found one lower by over 0.1 eV for 29 (18%), by 1.12 eV at most, and only a higher one for 25. It found one for 1 of the 2 that had none.", "In 14 random cases with no spin in the narrower cells, VASP's r²SCAN+rVV10 gave the saddles' heights over their two ends within 0.008 eV of this program's on average (1.0% of their mean size), and 0.04 eV at worst."], "outcome": "The top is a saddle that was converged on DFT's forces, with a negative curvature along its mode. DFT relaxations from its two sides gave the structures before and after it. Those could stop at 0.05 eV/Å, so either may be a shelf and no true minimum.", "top_above_the_reactants_eV": {"covered": {"rev-vdW-DF2": 0.62, "r²SCAN+rVV10": 0.67, "optB88-vdW": 0.66, "RPBE": 0.68, "range": "0.06 eV, 9% of their mean size (0.05 eV without RPBE)"}, "clean": {"rev-vdW-DF2": 0.74, "r²SCAN+rVV10": 0.8, "optB88-vdW": 0.78, "RPBE": 0.84}}, "top_above_the_free_molecule_eV": {"covered": {"rev-vdW-DF2": -0.06, "r²SCAN+rVV10": -0.16, "optB88-vdW": -0.06, "RPBE": 0.71, "range": "0.87 eV, 352% of their mean size (0.10 eV without RPBE)", "signs": "differ, but only by RPBE's"}, "clean": {"rev-vdW-DF2": -0.02, "r²SCAN+rVV10": -0.11, "optB88-vdW": 0.0, "RPBE": 0.72}}, "top_above_the_products_eV": {"covered": {"rev-vdW-DF2": 1.29, "r²SCAN+rVV10": 1.42, "optB88-vdW": 1.29, "RPBE": 1.14, "range": "0.28 eV, 22% of their mean size (0.13 eV without RPBE)"}, "clean": {"rev-vdW-DF2": 1.43, "r²SCAN+rVV10": 1.57, "optB88-vdW": 1.43, "RPBE": 1.3}}, "reaction_energy_eV": {"covered": {"rev-vdW-DF2": -0.68, "r²SCAN+rVV10": -0.75, "optB88-vdW": -0.63, "RPBE": -0.46, "range": "0.29 eV, 46% of their mean size (0.12 eV without RPBE)", "signs": "agree"}, "clean": {"rev-vdW-DF2": -0.69, "r²SCAN+rVV10": -0.77, "optB88-vdW": -0.65, "RPBE": -0.46}}, "rise_of_the_top_from_the_clean_face_eV": {"rev-vdW-DF2": -0.04, "r²SCAN+rVV10": -0.05, "optB88-vdW": -0.06, "RPBE": -0.01, "range": "0.05 eV, of values near zero (0.02 eV without RPBE)", "signs": "too near zero to tell"}, "rates": {"about": "By transition-state theory, at kT/h over the highest in free energy of the top and the two sides, with no tunnelling, diffusion or count of equivalent paths. Where two fragments meet, a constant is per site, and is to be multiplied by both coverages. The adsorbate's atoms vibrate harmonically on a rigid slab, with imaginary modes and those under 50 cm⁻¹ raised to that, which understates the entropy of what is loosely bound. They leave out the layer's own vibrations and the entropy of its arrangements.", "°C": [200, 300, 400], "forward": {"rev-vdW-DF2_zero_point_change_to_the_top_eV": -0.23, "rev-vdW-DF2_prefactor_over_the_top_at_300_°C_per_s": "4.8e+12", "log10_rate_constant_per_s": {"rev-vdW-DF2": [8.5, 9.3, 9.8], "r²SCAN+rVV10": [7.9, 8.8, 9.4], "optB88-vdW": [8.0, 8.9, 9.5], "RPBE": [7.7, 8.7, 9.3], "range": [0.8, 0.6, 0.5], "range_without_RPBE": [0.6, 0.5, 0.4]}}, "backward": {"rev-vdW-DF2_zero_point_change_to_the_top_eV": -0.1, "rev-vdW-DF2_prefactor_over_the_top_at_300_°C_per_s": "3.6e+13", "log10_rate_constant_per_s": {"rev-vdW-DF2": [0.7, 3.1, 4.7], "r²SCAN+rVV10": [-0.6, 2.0, 3.8], "optB88-vdW": [0.8, 3.1, 4.7], "RPBE": [2.3, 4.4, 5.8], "range": [2.9, 2.4, 2.0], "range_without_RPBE": [1.4, 1.1, 0.9]}}, "from_the_gas": {"about": "Of an ideal gas that is trapped at every collision, and then either leaves or takes this step, on 15 sites a nm². It assumes a free way to where the path begins, which may be a ready hole in the layer, so the real chance may be orders of magnitude lower.", "collisions_per_site_and_s_at_10_Pa": [14000.0, 13000.0, 12000.0], "log10_chance_per_collision_if_the_way_in_is_free": {"rev-vdW-DF2": [-1.1, -1.4, -1.5], "r²SCAN+rVV10": [-0.3, -0.6, -0.9], "optB88-vdW": [-1.1, -1.4, -1.5], "RPBE": [-9.3, -8.2, -7.3], "range": [9.0, 7.6, 6.4], "range_without_RPBE": [0.8, 0.8, 0.6]}}}, "in_rev-vdW-DF2": {"apart": {"CH3OH*": "O to 1 Ru", "CH3O*": "O to 3 Ru", "H*": "H to 3 Ru"}, "along_the_path": {"before": {"eV_against_the_top_on_the_structures_mesh": -0.57, "parting_O5–H6_Å": 0.98, "bonded": "O to 1 Ru"}, "top": {"eV_against_the_top_on_the_structures_mesh": 0.0, "parting_O5–H6_Å": 1.41, "bonded": "O to 1 Ru; H to 1 Ru"}, "after": {"eV_against_the_top_on_the_structures_mesh": -0.93, "parting_O5–H6_Å": 3.17, "bonded": "O to 1 Ru; H to 3 Ru"}}, "at_the_top": {"bonds_to_the_slab_Å": {"O5–Ru(s)": [2.15], "H6–Ru(s)": [1.98]}, "own_bonds_Å": {"C1–H2": 1.1, "C1–H3": 1.1, "C1–H4": 1.11, "C1–O5": 1.43}, "bader_charge_e": -0.4, "bader_charges_e": {"C1": 0.48, "H2": 0.01, "H3": -0.01, "H4": 0.0, "O5": -0.98, "H6": 0.1}, "work_function_eV": {"the_layer_alone": 4.33, "with_it": 4.25}, "wavenumbers_cm-1": "1169i 83 98 116 149 214 336 591 924 984 1114 1121 1399 1416 1426 2856 2918 2957", "to_the_nearest_spectators_Å": ["H3–H(l) 2.17", "O5–H(l) 3.03"], "structure_Å": "C1 0.00 0.00 2.92; H2 0.36 -0.20 3.95; H3 -1.10 -0.08 2.91; H4 0.26 1.04 2.65; O5 0.60 -0.94 2.04; H6 1.54 -0.27 1.24; Ru(s) 0.12 -0.99 -0.05; Ru(s) 2.83 -0.98 -0.09; H(l) -2.02 -1.96 2.37; H(l) 3.28 -2.25 2.51"}}, "notes": ["Some of the clean face's values are from a cell of another width."], "doubts": ["The barrier to getting through the layer from the gas has no estimate here, and may be what limits this step."], "run_times": ["a search for a fragment's layers with the learned potential PET-MAD (180 atoms): 3,117 s on 16 vCPUs (AMD EPYC).", "anneals by molecular dynamics, and relaxations with a learned potential, and not DFT (120 atoms): 111 s on one shared H100.", "relaxations with a learned potential, and not DFT (120 atoms): 2 s on one shared H100.", "rev-vdW-DF2 relaxation of a slab in our DFT code, 4 runs (120 atoms): 376 to 642 s each on 16 vCPUs (AMD EPYC).", "rev-vdW-DF2 single point on a slab in our DFT code, with a search for lower electronic states, 3 runs (120 to 126 atoms): 58 to 1,178 s each on 16 vCPUs (AMD EPYC).", "a search for a fragment's poses with the learned potential PET-MAD (106 atoms): 218 s on 16 vCPUs (AMD EPYC).", "a search for a step's saddles with the learned potential PET-MAD, 2 runs (106 to 126 atoms): 910 to 2,147 s each on 16 vCPUs (AMD EPYC, Intel Xeon).", "a search for a fragment's poses among spectators with the learned potential PET-MAD (126 atoms): 541 s on 16 vCPUs (AMD EPYC).", "rev-vdW-DF2 search for a saddle and its ends in our DFT code, with the learned potential PET-MAD choosing the steps (126 atoms): 1,688 s on 16 vCPUs (AMD EPYC).", "r²SCAN+rVV10 single point on a slab in our DFT code, with a search for lower electronic states, 2 runs (120 to 126 atoms): 296 to 1,069 s each on 16 vCPUs (AMD EPYC, Intel Xeon).", "optB88-vdW single point on a slab in our DFT code, with a search for lower electronic states, 2 runs (120 to 126 atoms): 95 to 178 s each on 16 vCPUs (AMD EPYC).", "RPBE single point on a slab in our DFT code, with a search for lower electronic states, 2 runs (120 to 126 atoms): 100 to 242 s each on 16 vCPUs (AMD EPYC, Intel Xeon).", "rev-vdW-DF2 force constants of an adsorbate by finite differences in our DFT code (126 atoms): 1,774 s on 16 vCPUs (AMD EPYC)."]}